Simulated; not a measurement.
{"formula": "Mg2HgCdS4", "space_group": "I-42m", "property": "point defect", "of": {"defect": "Fe on Mg's site"}, "method": {"name": "r²SCAN supercell at one k-point, searched from several starting structures in PBEsol, corrected for its size, and set against HSE06's band edges", "program": "VASP 6.6.1, with our DFT code for the band edges and the permittivity, and pydefect 0.10.1 for the correction", "known_error": "Twenty-nine levels of Ti to Cu, nearly all in tetrahedral semiconductors, were 0.2 eV from measured ones on average, but both in gaps of over 3.5 eV were 0.8 too high; formation energies were 0.5 eV off for Schottky and Frenkel pairs, nearly all in halides, and a like calculation of neutral oxygen vacancies was 0.8 eV off."}, "notes": ["Charges from +4 to −2 were calculated, in a supercell of 48 atoms whose images lie 10.8 Å apart. There, at one mean-value k-point, away from Γ, VASP relaxed 33 defect structures with PBEsol, and then, with r²SCAN, the best at each charge that the defect held. A relaxation stops, often at its first step in the second functional, once it is predicted to gain under 4 meV more in the first or 8 meV in the second, and that gain is counted. One that runs out of steps may have up to 50 meV left. The size correction (after Kumagai and Oba) uses a static permittivity of 8.8 to 9.6 by axis.", "An electron that might trap itself beside it wasn't sought. Only the nearest neighbours are listed, so longer bonds may be left out. HSE06 often makes so wide a gap too narrow, by a few tenths of an eV or, in the widest, by over 2 eV, so levels may lie further from one edge or both than is given, and one just inside the true gap may be missed. The edges' error also passes into the formation energies of charged states, and of those with a shallow or localised carrier.", "The remaining notes are on the crystal's structure and ground state.", "The gap in r²SCAN is typically 20 to 30% too narrow, by our tests."], "caution": "Some of these results are doubtful; see the notes after them.", "values": {"host_band_gap_eV": 2.58, "stable_charges": [1, 0], "further_charges_may_be_stable": true, "transition_levels": [{"charges": "+1/0", "above_valence_band_eV": 1.44, "below_conduction_band_eV": 1.15}], "formation_energy_with_fermi_level_at_valence_band_top_eV": {"+1": -1.15, "0": 0.29, "-1": 3.21}, "formation_energy_with_fermi_level_in_mid_gap_eV": 0.15, "growth_for_these_energies": {"favours_the_defect": "most", "chemical_potentials_from_elements_at_0_K_eV": {"Fe": -0.67, "Mg": -2.87}, "in_equilibrium_with": ["the phases into which the crystal would decompose, in its place", "elemental Hg", "solid HgS from the Materials Project", "solid MgS from the Materials Project", "solid Fe₄S₅ from Alexandria"]}, "unpaired_electrons": {"+1": 5, "0": 4}, "capture_of_a_carrier": {"charge_before": 0, "captures": "hole", "zero_phonon_line_eV": 1.44, "relaxation_energy_eV": 0.32, "mean_phonon_energy_meV": 33, "huang_rhys_factor": 9.8, "classical_barrier_to_nonradiative_capture_eV": 0.96, "emission_peak_if_radiative_eV": 1.11, "emission_width_at_300_K_eV": 0.32}}, "structure": {"cell": {"a": 5.799, "c": 11.475}, "sites": [["Mg", "4d", 0, 0.5, 0.25], ["Hg", "2a", 0, 0, 0], ["Cd", "2b", 0, 0, 0.5], ["S", "8i", 0.2479, 0.2479, 0.3673]], "relaxed_in": "r²SCAN", "starting_structure": "a calculated one from the Alexandria database"}, "ground_state": {"method": "r²SCAN", "program": "our DFT code", "energy_above_hull_meV_per_atom": 27, "magnetic_order": "none"}, "notes_on_the_results": {"notes": ["Aligned by the mean electrostatic potential, HSE06's valence-band top lies 0.40 eV below r²SCAN's, and its conduction-band bottom 0.16 eV above r²SCAN's, whose gap is 2.02 eV with the supercell's settings. These values leave out spin–orbit coupling, which hardly changes the ground state's gap. Unless it is said below, a deep level stays put while those edges move, so its depth changes by that edge's shift.", "No negative state was found to be stable in the gap (though the crossing (0/−1) lies only 0.33 eV inside the conduction band).", "At a charge of 0, with four unpaired electrons and 94% of the atoms' spin on one Fe, it has 4 S at 2.35 Å, where Mg had 4 S at 2.45 Å. At a charge of +1, with five unpaired electrons and 85% of the atoms' spin on one Fe, it has 4 S at 2.31 Å, where Mg had 4 S at 2.45 Å.", "These energies put the crystal 27 meV per atom above its competing phases of other formulas, which is within the functional's error, so it is taken as level with them, which narrows the chemical potentials' range or fixes them.", "At a charge of 0 the defect can capture a hole from the valence-band top, which frees 1.44 eV. The atoms then move, by 3.1 amu^½ Å in mass-weighted distance, and give 0.32 eV to phonons, so the emission peaks at 1.11 eV. Of that relaxation, 0.17 eV is the correction for the cell's size, mostly for the ions' polarisation beyond it. The motion and its forces are only those within the cell. By the forces that set off that motion, the phonons' mean energy is 33 meV, and so the Huang–Rhys factor is 9.8. That makes the band 0.24 eV wide at half its height in the cold, and 0.32 eV at 300 K. The two states' parabolas cross 0.96 eV up, which is the classical barrier to capture without light. Any error in HSE06's gap passes into these energies. Stiff modes rule the phonons' mean energy, so the Huang–Rhys factor is a lower bound. This isn't the light of a transition within Fe's own d or f shells, which wasn't calculated. In our tests in GaN, this method's emission peaks were 0.15 to 0.9 eV too low.", "Where Fe has a partly filled d or f shell, its levels are less sure, since r²SCAN misplaces such a shell. At a charge of −2 a state with four unpaired electrons lay lowest in PBEsol, but had some of its charge in a band. So the one that was kept, with two unpaired electrons, may be an excited state, and that charge more stable than it seems.", "With the Fermi level at the valence-band top, the formation energy is 0.18 eV at a charge of +3 and 6.96 eV at −2. By these runs those charges are never stable, and in a larger cell the defect may not keep them.", "With the Fermi level less than 1.15 eV above the valence-band top its energy is below zero, so it would form until it had pushed the Fermi level back."]}, "run_times": {"this_property": ["Our DFT code, r²SCAN single point (8 atoms, 75 k-points): 7 s on 4 vCPUs (AMD EPYC).", "Our DFT code, HSE06 single point with band energies (8 atoms, 75 k-points, bands at 1 k-point): 42 s on 16 vCPUs (AMD EPYC).", "Our DFT code, r²SCAN single point with band energies (8 atoms, 5×5×5 k-mesh, bands at 4 k-points): 7 s on 4 vCPUs (AMD EPYC).", "Our DFT code, r²SCAN DFPT Γ-point phonons, permittivity and Born charges with their ground state (8 atoms, 75 k-points, further k-points of its own for the field's response): 22 s on 16 vCPUs (AMD EPYC).", "pydefect, finite-size charge corrections, 39 runs: 2 to 4 s each on 4 vCPUs (AMD EPYC), summing to 1.9 min.", "Its runs, timed or not, include those on the perfect crystal, and any on an element, but not those behind its hull of competing phases."]}}